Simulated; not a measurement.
{"formula": "CaCu4In", "space_group": "F-43m", "property": "electron–phonon coupling and superconductivity", "method": {"name": "Harmonic phonons and their coupling to the electrons by linear response in r²SCAN, without spin–orbit coupling, and then the isotropic Eliashberg equations, with an assumed μ* of 0.13, the conventional value (arXiv:cond-mat/9604124), which we take at the phonons' root mean square energy", "program": "dft", "known_error": "In our tests on 39 superconductors it gave 0.3 to 5.5 times the measured transition temperature, and typically 1.3 times, on 20 its λ was typically 1.5 times the value inferred from experiment, and a few metals that hardly superconduct, or don't, got transitions of up to 12 K."}, "notes": ["The mesh of phonons stands for a supercell 12 Å wide. The electrons' smearing of 0.4 eV, with which the phonons were calculated, can hide a weak charge-density wave. For the sums over the Fermi surface, the phonons and their coupling were interpolated onto a much denser mesh.", "A transition temperature of zero means that none was found down to 0.1 K."], "caution": "Some of these results are doubtful; see the notes after them.", "values": {"electron_phonon_coupling_lambda": 0.35, "lambda_by_the_element_that_moves": {"Ca": 0.04, "Cu": 0.22, "In": 0.08}, "three_lowest_branches_share_of_lambda_percent": 27, "most_strongly_coupled_share_of_the_zone_that_gives_half_of_lambda_percent": 43, "superconducting_temperature_K": 0.0, "superconducting_temperature_at_other_mu_star_K": {"0.10": 0.24, "0.16": 0}, "superconducting_temperature_anisotropic_K": 0.0, "sommerfeld_coefficient_with_phonon_enhancement_mJ_per_K2_per_mol_of_formula_units": 9.3, "states_of_both_spins_at_fermi_level_per_eV_per_atom": 0.49, "plasma_energy_eV": 5.1, "root_mean_square_fermi_speed_1e6_m_per_s": 0.57, "coupling_weighted_logarithmic_mean_phonon_energy_meV": 14, "coupling_weighted_root_mean_square_phonon_energy_meV": 17, "lambda_times_mean_square_phonon_energy_meV2": 100, "phonon_energy_below_which_half_of_lambda_lies_meV": 14, "highest_phonon_energy_meV": 31}, "structure": {"cell": {"a": 7.186}, "sites": [["Ca", "4a", 0, 0, 0], ["Cu", "16e", 0.6243, 0.6243, 0.6243], ["In", "4c", 0.25, 0.25, 0.25]], "relaxed_in": "r²SCAN", "starting_structure": "a calculated one from the Materials Project"}, "ground_state": {"method": "r²SCAN", "program": "dft", "energy_above_hull_meV_per_atom": 22, "magnetic_order": "none"}, "notes_on_the_results": {"notes": ["The density of states is averaged over much less than 0.1 eV, and a mean over that range differs from it.", "With an eighth of the points on the mesh for the Fermi surface, λ comes out within 1%. The full mesh's density of states is within 3% of the converged one. The phonons' own mesh wasn't refined. At q = (0.5, 0.5, 0.5) in the reciprocal axes of the cell that is given, where a distortion would double the primitive cell, the phonons are merely interpolated, so an instability there could be missed."]}, "run_times": {"this_property": ["r²SCAN single point, 2 runs (6 atoms): 2 s (5×5×5 k-mesh) and 4 s (1,024 k-points) on 4 vCPUs (AMD EPYC).", "r²SCAN relaxation (6 atoms, 432 k-points, 2 steps): 4 s on 4 vCPUs (AMD EPYC).", "r²SCAN DFPT electron–phonon coupling with its ground state, Boltzmann resistivity and Eliashberg equations (6 atoms, 432 k-points, 16-point q-mesh, 8,192-point fine k- and q-mesh): 29 min on 16 vCPUs (Intel Xeon).", "Together these used 7.7 vCPU-hours."]}}